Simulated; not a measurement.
{"formula": "CsNaPtSb2", "space_group": "Cmcm", "property": "Mössbauer parameters", "of": {"nucleus": "121Sb"}, "method": {"name": "r²SCAN+rVV10", "program": "dft", "known_error": "In our tests its isomer shifts missed 16 measured ones by 0.5 mm/s on average, and its quadrupole couplings missed 83 measured ones of various elements, three of them Sb's, by 10% in the median."}, "notes": ["The parameters are for atoms at rest. Velocities are for the γ ray of 37.13 keV. The coupling is eQVzz, for the ground level's tabulated quadrupole moment Q of −543 mb (Stone, IAEA, INDC(NDS)-0833, 2021).", "The isomer shift is against InSb, from the density at the nucleus by a straight line that is fitted to the measured shifts of 16 sites. In our tests that line put InSb itself at +0.47 mm/s, and not at zero. How well it ranks similar crystals hasn't been tested.", "Spin–orbit coupling is left out, which can move the gradients at and beside Pt and Sb. In our tests it moved some heavy elements' by next to nothing, and Bi's in Bi₂Se₃ by over half.", "The remaining notes are on the crystal's structure and ground state.", "Without spin–orbit coupling, a narrow gap in r²SCAN+rVV10 of a compound of Sb, Te, Hg or Tl can be too wide as well as too narrow."], "structure": {"cell": {"a": 7.33, "b": 13.409, "c": 6.36}, "sites": [["Cs", "4c", 0, 0.3965, 0.25], ["Na", "4c", 0, 0.813, 0.25], ["Pt", "4a", 0, 0, 0], ["Sb", "8g", 0.1908, 0.1212, 0.25]], "relaxed_in": "r²SCAN+rVV10", "starting_structure": "a calculated one, made by putting other elements into a structure from the Materials Project or the Crystallography Open Database and relaxing it with the learned potential PET-OMat"}, "values": {"sites": {"Sb": {"isomer_shift_mm_per_s": 0.03, "quadrupole_coupling_mm_per_s": -9.38, "Vzz_1e21_V_per_m2": 21.4, "asymmetry": 0.29, "Vzz_axis": "at 72° to its shortest bond (to Pt)"}}}, "ground_state": {"method": "r²SCAN+rVV10", "program": "dft", "energy_above_hull_meV_per_atom": 36, "magnetic_order": "none"}, "notes_on_the_results": {"notes": ["By Löwdin's projections, Sb's valence shell holds 1.65 s and 3.57 p electrons, of which the p orbital along the axis of Vzz holds 1.00 electrons, and the two across it 1.29 each on average. These counts move charge from anions to cations, so they compare only between sites with like neighbours, and to about 0.03 electron. In our tests such counts followed large changes of a gradient, but not always those of about 10%. In a few test crystals an s electron was worth about −19 mm/s of shift, and a p electron +1."]}, "run_times": {"this_property": ["r²SCAN+rVV10 single point with electric field gradients (10 atoms, 120 k-points): 27 s on 4 vCPUs (Intel Xeon).", "r²SCAN+rVV10 single point (10 atoms, 120 k-points): 37 s on 4 vCPUs (Intel Xeon).", "Together these used 4.3 vCPU-minutes."]}}